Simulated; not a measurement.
{"formula": "Ca4Ga3Al", "space_group": "Pmm2", "property": "electric field gradients and quadrupole couplings", "method": {"name": "r²SCAN", "program": "dft", "known_error": "In our tests on 74 crystals, 83 quadrupole couplings of various elements lay typically 10% from the measured ones, and within 25% four times in five, though small ones can be far off."}, "notes": ["The gradients are for atoms at rest. Vzz is the tensor's principal value of largest size. A coupling is the size of eQVzz/h, for the isotope's tabulated quadrupole moment Q (Stone, IAEA, INDC(NDS)-0833, 2021). A site's number counts its element's sites in the structure's order."], "values": {"sites": {"Ca1": {"Vzz_1e21_V_per_m2": 1.01, "asymmetry": 0.45, "isotope": "43Ca", "quadrupole_coupling_size_MHz": 0.998, "highest_NQR_line_MHz": 0.209}, "Ca2": {"Vzz_1e21_V_per_m2": 0.92, "asymmetry": 0.8, "isotope": "43Ca", "quadrupole_coupling_size_MHz": 0.907, "highest_NQR_line_MHz": 0.181}, "Ca3": {"Vzz_1e21_V_per_m2": 0.92, "asymmetry": 0.06, "isotope": "43Ca", "quadrupole_coupling_size_MHz": 0.907, "highest_NQR_line_MHz": 0.194}, "Ca4": {"Vzz_1e21_V_per_m2": 0.98, "asymmetry": 0.2, "isotope": "43Ca", "quadrupole_coupling_size_MHz": 0.963, "highest_NQR_line_MHz": 0.206}, "Ga1": {"Vzz_1e21_V_per_m2": 6.13, "asymmetry": 0.09, "isotope": "69Ga", "quadrupole_coupling_size_MHz": 25.3, "highest_NQR_line_MHz": 12.7}, "Ga2": {"Vzz_1e21_V_per_m2": 6.15, "asymmetry": 0.14, "isotope": "69Ga", "quadrupole_coupling_size_MHz": 25.4, "highest_NQR_line_MHz": 12.8}, "Ga3": {"Vzz_1e21_V_per_m2": 8.0, "asymmetry": 0.2, "isotope": "69Ga", "quadrupole_coupling_size_MHz": 33.1, "highest_NQR_line_MHz": 16.7}, "Al": {"Vzz_1e21_V_per_m2": 2.33, "asymmetry": 0.02, "Vzz_axis": "along a", "isotope": "27Al", "quadrupole_coupling_size_MHz": 8.28, "highest_NQR_line_MHz": 2.48}}}, "structure": {"cell": {"a": 4.124, "b": 4.393, "c": 11.569}, "sites": [["Ca", "1a", 0, 0, 0], ["Ca", "1b", 0, 0.5, 0.3], ["Ca", "1c", 0.5, 0, 0.5052], ["Ca", "1d", 0.5, 0.5, 0.7915], ["Ga", "1a", 0, 0, 0.7149], ["Ga", "1b", 0, 0.5, 0.5824], ["Ga", "1c", 0.5, 0, 0.2164], ["Al", "1d", 0.5, 0.5, 0.088]], "relaxed_in": "r²SCAN", "starting_structure": "a calculated one from the Alexandria database"}, "ground_state": {"method": "r²SCAN", "program": "dft", "energy_above_hull_meV_per_atom": 18, "magnetic_order": "none"}, "notes_on_the_results": {"notes": ["By Löwdin's projections, Al's p orbital along the axis of Vzz holds 0.78 electrons, and the two across it 0.85 each on average. These counts move charge from anions to cations, so they compare only between sites with like neighbours, and to about 0.03 electron. In our tests an imbalance of under 0.2 electron followed the gradient poorly.", "At Ca1, Ca2, Ca3, Ca4, Ga1, Ga2 and Ga3, a coarser mesh of k-points may change the gradient by up to a quarter, or by 0.04 × 10²¹ V/m² where it is small."]}, "run_times": {"this_property": ["r²SCAN single point with electric field gradients, 2 runs (8 atoms): 17 s (880 k-points) and 27 s (1,820 k-points) on 16 vCPUs (AMD EPYC).", "r²SCAN single point (8 atoms, 432 k-points): 39 s on 4 vCPUs (AMD EPYC).", "Together these used 14 vCPU-minutes."]}}